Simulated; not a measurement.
{"formula": "DyCoC", "space_group": "P4_2/mmc", "property": "Bader charges", "method": {"name": "r²SCAN, with Bader's analysis of the density", "program": "our DFT code", "known_error": "In our tests on ten compounds of lanthanides with 4f in the core, our DFT code's charge on the lanthanide was 0.03 to 0.08 e higher than VASP's, and no other element's differed by more."}, "notes": ["A Bader charge is not an oxidation state: in a salt it's usually smaller, and in an alloy it also counts how the atoms share the space.", "Our own script averages the atoms' charges, and gives any maximum of the density on a bond between two like atoms of a non-metal or metalloid to those atoms.", "Electrons between the atoms, as in an electride, count as an atom's unless the density has a maximum there.", "The remaining notes are on the crystal's structure and ground state.", "Dy is calculated as trivalent, with its 4f electrons held in the core, so their moment and levels are left out. Its PAW file is pslibrary's, regenerated with an added f projector that was set by agreement with VASP.", "r²SCAN can give a metal moments that are too large, or that the real one lacks, and can choose the wrong order."], "structure": {"cell": {"a": 3.626, "c": 6.91}, "sites": [["Dy", "2e", 0, 0, 0.25], ["Co", "2b", 0.5, 0.5, 0], ["C", "2c", 0, 0.5, 0]], "relaxed_in": "r²SCAN", "starting_structure": "a calculated one from the Materials Project"}, "values": {"mean_charges_e": {"Dy": 1.71, "Co": -0.06, "C": -1.65}, "mean_basin_volumes_Å3": {"Dy": 15.5, "Co": 16.6, "C": 13.3}}, "ground_state": {"method": "r²SCAN", "program": "our DFT code", "energy_above_hull_meV_per_atom": 0, "magnetic_order_without_4f_moments": "antiferromagnetic"}, "run_times": {"this_property": ["Our DFT code, r²SCAN single point with Bader charges (24 atoms, 245 k-points, spin-polarised): 47 s on 16 vCPUs (AMD EPYC)."]}}